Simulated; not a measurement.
{"formula": "CuAs2O4", "space_group": "P4_2/mbc", "property": "relaxed structure and ground state", "method": {"name": "rev-vdW-DF2", "program": "VASP 6.6.1", "in_general": "The crystal is relaxed with density functional theory in VASP, a plane-wave PAW code, using rev-vdW-DF2, a nonlocal van der Waals functional, with spin. DFT starts from a learned potential's guess (PET-MAD or PET-OMat) where that lies near the starting structure, and from the starting structure too where the guess goes far. A few collinear magnetic orders are tried wherever a moment survives, and the relaxation keeps the starting symmetry unless such an order lowers it. All this is at 0 K, for perfectly ordered crystals, without zero-point energy, spin–orbit coupling or a Hubbard U. VASP gives the energies, forces and stresses, and our own optimiser moves the atoms and the cell, with the stress corrected for the finite cutoff."}, "caution": "Some of these results are doubtful; see the notes after them.", "structure": {"cell": {"a": 8.693, "c": 5.601}, "sites": [["Cu", "4d", 0, 0.5, 0.25], ["As", "8h", 0.1584, 0.2027, 0], ["O", "8g", 0.2032, 0.7032, 0.25], ["O", "8h", 0.1254, 0.4061, 0]], "relaxed_in": "rev-vdW-DF2", "starting_structure": "a measured one from the Crystallography Open Database", "before_relaxation": {"space_group": "P4_2/mbc", "cell": {"a": 8.592, "c": 5.573}, "sites": [["Cu", "4d", 0, 0.5, 0.25], ["As", "8h", 0.1613, 0.2008, 0], ["O", "8g", 0.2034, 0.7034, 0.25], ["O", "8h", 0.1246, 0.4029, 0]]}}, "values": {"volume_Å3_per_atom": 15.12, "density_g_per_cm3": 4.35, "formation_energy_eV_per_atom": -1.078, "band_gap_eV": 0.68, "least_direct_gap_eV": 1.14, "magnetic_order": "ferromagnetic", "net_spin_moment_μB_per_formula_unit": 1.0, "largest_atomic_spin_moment_μB": 0.62}, "measured": ["Measured at an unlisted temperature: a = 8.592 Å and c = 5.573 Å (Pertlik, Mineralogy and Petrology, 1975; COD 9009582). The relaxed volume is 2.9% larger. In the measured cell, the relaxed fractional coordinates put every atom within 0.03 Å of its measured place."], "notes_on_the_results": {"notes": ["Relaxed CuAs₂O₄: space group P4_2/mbc, 28 atoms in the primitive cell, 15.12 Å³ per atom, 4.35 g/cm³", "Neighbours: Cu has 6 O (4 at 1.95 and 2 at 2.50 Å) [CuO₆ octahedron, uneven bonds, angles 84 to 96°]. As has 3 O (1 at 1.79 and 2 at 1.85 Å) [AsO₃ trigonal pyramid]. O1 has 2 As at 1.85 Å (125° apart) and 1 Cu at 2.50 Å. O2 has 1 As at 1.79 Å and 2 Cu at 1.95 Å. The shortest Cu–Cu distance is 2.80 Å.", "Formation energy: −1.078 eV per atom, from fcc Cu (space group Fm-3m), grey As (space group R-3m) and O₂ molecules.", "Magnetism: undecided, since the lowest states are too close to rank with confidence. One has opposed spins and no net moment, and the results here are for another, which is ferromagnetic, with a net moment of 1.00 μB per formula unit (μ₀M = 0.110 T). The moments within atomic spheres, whose radii are about 0.4 of each atom's shortest bond and so grow with it, are Cu 0.62, O2 0.15 μB.", "No state is clearly lower than this one, of those found from 11 collinear starts. On the structure relaxed from parallel spins, rougher runs with fewer k-points give the states these energies in meV per Cu, by the share of Cu–Cu pairs that are opposed: parallel, 0; half at 2.80 Å and none at 6.15 Å, +0.5; half at 2.80 Å and all at 6.15 Å, +0.6; half at 2.80 Å and half at 6.15 Å, +1.6; all at 2.80 Å and all at 6.15 Å, +7.2. With each relaxed and with the full k-points, the best other state lies 1.3 meV per Cu lower. That is within these runs' error, and here parallel spins are shown. The gap depends on the order: in rev-vdW-DF2 and on the same k-points, the other state, with opposed spins and no net moment, has a gap that is 0.21 eV wider. The list leaves out further states, from +3.4 up.", "Band gap (rev-vdW-DF2): 0.68 eV, from the top of the valence bands at M in the majority spin to the bottom of the conduction bands at a point near k = (0.5, 0.5, 0.45) in the other. The least direct gap within one spin is 1.14 eV, at a point near k = (0, 0, 0.33). Here k is in the reciprocal axes of the conventional cell."]}, "run_times": {"this_calculation": ["VASP, rev-vdW-DF2 single point, 15 runs: from 59 s (28 atoms, 24 k-points, light settings) to 23 min (56 atoms, 12 k-points, spin-polarised, light settings) on 32 vCPUs, summing to 88 min.", "The learned potential PET-OMat, finite-difference Hessian to precondition DFT's relaxation, 6 runs: from 8 s (28 atoms) to 13 s (56 atoms) on 4 vCPUs (AMD EPYC), summing to 61 s.", "VASP, rev-vdW-DF2 relaxation, 6 runs (spin-polarised): from 9.6 min (28 atoms, 72 k-points, 3 steps) to 56 min (56 atoms, 18 k-points, 4 steps) on 32 vCPUs, summing to 2.4 h.", "VASP, rev-vdW-DF2 single point with band energies (28 atoms, 72 k-points, bands at 77 k-points, spin-polarised): 16 min on 32 vCPUs (AMD EPYC).", "Together these used 132 vCPU-hours."]}}